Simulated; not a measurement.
{"formula": "Cs2CaBr3Cl", "space_group": "Immm", "property": "spin–orbit splittings at the band edges", "method": {"name": "r²SCAN with spin–orbit coupling", "program": "dft", "known_error": "In our tests on 11 semiconductors with no atom heavier than tellurium, r²SCAN's split-off energies were typically 5% under the measured ones (in Carrier and Wei, arXiv:cond-mat/0403409), while its gaps are usually too narrow, and its spin splittings have had only one test against measurement (Sakano et al., arXiv:1205.3005)."}, "notes": ["The bands, and so the gap, were made self-consistent with spin–orbit coupling, with no atom moved.", "The crystal has an inversion, which with time reversal keeps every level twofold, so no band's spins are split.", "The remaining notes are on the crystal's structure and ground state.", "The gap of a halide in r²SCAN+rVV10 is typically 25 to 35% too narrow, by our tests."], "structure": {"cell": {"a": 5.347, "b": 5.606, "c": 17.964}, "sites": [["Cs", "4i", 0, 0, 0.3585], ["Ca", "2a", 0, 0, 0], ["Br", "2d", 0.5, 0, 0.5], ["Br", "4i", 0, 0, 0.1604], ["Cl", "2b", 0, 0.5, 0.5]], "relaxed_in": "r²SCAN+rVV10", "starting_structure": "a calculated one from the Alexandria database"}, "values": {"r²SCAN_gap_without_the_coupling_eV": 5.31, "r²SCAN_gap_with_the_coupling_eV": 5.23, "valence_top_at": "Γ", "conduction_bottom_at": "Γ", "valence_spin_splitting_meV": 0, "valence_spin_splitting_coefficient_α_eV_Å": 0, "conduction_spin_splitting_meV": 0, "conduction_spin_splitting_coefficient_α_eV_Å": 0}, "ground_state": {"method": "r²SCAN+rVV10", "program": "dft", "energy_above_hull_meV_per_atom": 6, "magnetic_order": "none"}, "notes_on_the_results": {"notes": ["Without the coupling, neither edge is a threefold level that lies clear of the other bands, so no split-off energy is given."]}, "run_times": {"this_property": ["r²SCAN single point, 2 runs (7 atoms): 9 s (36 k-points) and 14 s (147 k-points) on 4 vCPUs (Intel Xeon).", "r²SCAN single point with band energies, 3 runs (7 atoms, 36 k-points): from 9 s (bands at 15 k-points) to 14 s (bands at 63 k-points) on 4 vCPUs (Intel Xeon), summing to 36 s.", "r²SCAN+SOC single point with band energies (7 atoms, 36 k-points, with a search for the band edges over many further k-points): 13 s on 16 vCPUs (Intel Xeon).", "Together these used 7.4 vCPU-minutes."]}}